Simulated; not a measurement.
{"formula": "LaCu2Sn2", "space_group": "I4/mmm", "property": "Mössbauer parameters", "of": {"nucleus": "119Sn"}, "method": {"name": "r²SCAN", "program": "dft", "known_error": "In our tests its isomer shifts missed 27 measured ones by 0.12 mm/s on average, and its splittings were typically a quarter off, and too large for tin(II)."}, "notes": ["The parameters are for atoms at rest. Velocities are for the γ ray of 23.87 keV. The splitting has the sign of eQVzz, for the excited level's tabulated quadrupole moment Q of −132 mb (Stone, IAEA, INDC(NDS)-0833, 2021).", "The isomer shift is against CaSnO₃ or SnO₂, from the density at the nucleus by a straight line that is fitted to the measured shifts of 27 sites. How well it ranks similar crystals hasn't been tested.", "Spin–orbit coupling is left out, which can move the gradients at and beside Sn. In our tests it moved some heavy elements' by next to nothing, and Bi's in Bi₂Se₃ by over half."], "caution": "The crystal's structure or ground state is in some doubt; see the notes after the results.", "values": {"sites": {"Sn": {"isomer_shift_mm_per_s": 1.75, "quadrupole_splitting_mm_per_s": -1.0, "Vzz_1e21_V_per_m2": 12.0, "asymmetry": 0, "Vzz_axis": "along c (towards a neighbouring Sn)"}}}, "structure": {"cell": {"a": 4.462, "c": 10.919}, "sites": [["La", "2a", 0, 0, 0], ["Cu", "4d", 0, 0.5, 0.25], ["Sn", "4e", 0, 0, 0.3698]], "relaxed_in": "r²SCAN", "starting_structure": "a guess, made by putting other elements into another crystal's structure, and relaxing or resizing it with learned potentials"}, "ground_state": {"method": "r²SCAN", "program": "dft", "energy_above_hull_meV_per_atom": 19, "magnetic_order": "none"}, "notes_on_the_results": {"notes": ["By Löwdin's projections, Sn's valence shell holds 1.43 s and 3.20 p electrons, of which the p orbital along the axis of Vzz holds 0.93 electrons, and the two across it 1.13 each on average. These counts move charge from anions to cations, so they compare only between sites with like neighbours, and to about 0.03 electron. In our tests such counts followed large changes of a gradient, but not always those of about 10%. In a few test crystals an s electron was worth about +3.6 mm/s of shift, and a p electron −0.4.", "The remaining notes are on the crystal's structure and ground state.", "The crystal lies 19 meV per atom above another structure of this formula, a measured one (COD 1524265) in space group P4/nmm."]}, "run_times": {"this_property": ["r²SCAN single point with electric field gradients, 2 runs (5 atoms): 22 s (1,600 k-points) and 40 s (3,888 k-points) on 4 vCPUs (Intel Xeon).", "r²SCAN single point (5 atoms, 864 k-points): 19 s on 4 vCPUs (Intel Xeon).", "Together these used 5.4 vCPU-minutes."]}}